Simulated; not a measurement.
{"formula": "RaGdMn2O5", "space_group": "P4/mmm", "property": "optical response and colour of a metal", "method": {"name": "r²SCAN+U (U = 1.7 eV on Mn)", "program": "dft", "known_error": "In our tests on 21 metals, its reflectance near 633 nm missed the measured one by 4 percentage points in the median, but by 19 to 28 in copper, TiN and AuAl₂, and in an earlier test by 38 in VN."}, "notes": ["The spectrum is that of independent particles, without local fields or spin–orbit coupling. The free electrons' damping isn't calculated, but taken as 0.1 eV. The transitions between bands are smeared by 0.1 eV, and their lifetimes, which would smooth peaks and dips, are left out.", "A reflectance is a flat surface's at normal incidence, and the colour is that of its mirror reflection in daylight. They and ε are means over polarisations. The film is free-standing and has that mean ε, and the sunlight is AM1.5G. The sphere is far smaller than the wavelength, and a value for a range is a mean over photon energy.", "The lowest plasmon is taken as the first energy at which ε₁ rises through zero with an ε₂ under 2, or under 5 if that zero is sharp. The strongest peak of energy loss can lie far higher.", "The remaining notes are on the crystal's structure and ground state.", "Nearly all the compounds of Ra from which the hull is built are copies of like elements' compounds, so a missing competing phase is likelier than usual.", "r²SCAN+U can choose the wrong magnetic order, or give one to a crystal that really has none."], "caution": "The crystal's structure or ground state is in some doubt; see the notes after the results.", "structure": {"cell": {"a": 3.977, "c": 7.703}, "sites": [["Ra", "1a", 0, 0, 0], ["Gd", "1b", 0, 0, 0.5], ["Mn", "2h", 0.5, 0.5, 0.2668], ["O", "1c", 0.5, 0.5, 0], ["O", "4i", 0, 0.5, 0.3141]], "relaxed_in": "r²SCAN+U (U = 1.7 eV on Mn)", "starting_structure": "a calculated one, made by putting other elements into a structure from the Materials Project or the Crystallography Open Database, with its cell estimated from like compounds, by learned potentials and a fit to DFT's volumes"}, "values": {"unscreened_plasma_energy_of_free_electrons_eV": 2.62, "least_unscreened_plasma_energy_over_polarisations_eV": 0.02, "polarisation_of_plasmon_and_onset": "across c", "lowest_plasmon_eV": 1.45, "interband_onset_eV": 3.08, "width_of_clear_window_above_plasmon_eV": 1.63, "reflectance_percent": {"450 nm": 14, "550 nm": 11, "633 nm": 9, "650 nm": 8}, "permittivity_at_633_nm": {"ε1": 3.5, "ε2": 0.25}, "interband_ε2": {"0.5 eV": 0.0, "0.75 eV": 0.0, "1 eV": 0.0, "1.25 eV": 0.15, "1.5 eV": 0.2, "2 eV": 0.2, "3 eV": 0.79, "5 eV": 2.0}, "colour_CIELAB": {"L*": 39, "a*": -2, "b*": -7, "C*": 7}, "sunlight_absorbed_by_an_opaque_piece_percent": 74, "daylight_through_a_10_nm_film_percent": 93, "width_of_hyperbolic_range_eV": 1.03, "absorption_of_a_small_sphere_in_water_um2_per_um3": {"400 to 700 nm": 2.4, "700 to 1350 nm": 18}, "mean_interband_ε2_from_800_to_2500_nm": 0.07}, "ground_state": {"method": "r²SCAN+U", "program": "dft", "energy_above_hull_meV_per_atom": 0, "magnetic_order": "ferrimagnetic", "kind_of_order_is_decided_in_this_method": false}, "notes_on_the_results": {"notes": ["The free electrons' plasma energy is 2.62 eV (3.2 across c and 0.0 along c). The plasmon is given for light polarised across c, where the crystal conducts best. With the transitions between bands, the lowest plasmon lies at 1.45 eV, where that polarisation's ε₁ rises through zero and ε₂, with the free electrons' part, is 0.64. By axis, the lowest plasmons are: 1.45 eV across c and none under 8 eV along c.", "Up to 8 eV, the mean ε₂ of the transitions between bands has local peaks of 0.24 at 1.4 eV, 3.2 at 3.8 eV and 3.6 at 5.9 eV. For light polarised across c, the ε₂ of the transitions between bands first reaches 1 at 3.08 eV. It stays under 1 from the plasmon up to 3.08 eV, which is a clear window of 1.63 eV.", "At 633 nm, by axis, ε is 2.6 + 0.32i across c and 5.4 + 0.11i along c. Depending on the polarisation, it reflects 5% across c and 16% along c, a contrast of 10 points by the unrounded values.", "Between 0.5 and 5 eV, a small sphere of it in water absorbs with its most prominent peak at 1.10 eV, where its cross-section for each volume is 99 μm² per μm³ and ε is −3.5 + 0.79i for the polarisation that absorbs most. The sphere's plasmon needs ε₁ near −3.5 and a small ε₂.", "From 0.3 eV, the lowest energy that is looked at, to 1.33 eV the crystal is hyperbolic: ε₁ is negative for one polarisation and positive for another, and in both larger in size than ε₂. The loss matters least at 0.83 eV, where ε is −9.9 + 1.8i across c and 5.0 + 0.00i along c. Its upper end is set by the negative ε₁, and just beyond it ε is −0.71 + 0.75i across c.", "These are the figures of the magnetic order that is given, and can change much with that order. The plasma energy and colour can be far off if the moments are false. Its magnetic order, with its orbitals, has less symmetry than the structure, and so adds to any difference between polarisations. Domains, or warmth, would average that part out. r²SCAN+U misplaces the f levels of Gd, so the transitions from or to them are unreliable.", "The remaining notes are on the crystal's structure and ground state.", "The magnetic order is undecided, since most of the net moment is that of Gd spins, alone or in chains or layers, on which the other spins' couplings largely cancel, and no order was obtained that differs only in that these alternate.", "The crystal comes out as a metal with its U, which suits insulators: a U favours moments, and an order of charges or orbitals that would open a gap can be missed."]}, "run_times": {"this_property": ["r²SCAN+U single point with independent-particle optics (9 atoms, 810 k-points, 66 empty bands, k·p interpolation between the k-points, spin-polarised): 23 min on 16 vCPUs (Intel Xeon)."]}}